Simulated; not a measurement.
{"formula": "Cs2CuF6", "space_group": "I4/mmm", "property": "lattice thermal conductivity", "of": {"temperature_K": 300}, "method": {"name": "harmonic phonons by finite displacements in r²SCAN", "program": "Our DFT code for the forces and phonopy 4.13 for the interpolation, with our own scripts for the force constants and sums", "known_error": "In our tests of r²SCAN, 11 of 136 crystals with a measured structure had an imaginary mode, and in 7 crystals whose lowest mode was at 20i to 73i cm⁻¹, VASP's lay within 9 cm⁻¹ of it."}, "notes": ["Wavevectors q are in the reciprocal axes of the conventional cell.", "The remaining notes are on the crystal's structure and ground state.", "r²SCAN can choose the wrong magnetic order, or give one to a crystal that really has none."], "caution": "The crystal's structure or ground state is in some doubt; see the notes after the results.", "structure": {"cell": {"a": 6.425, "c": 8.615}, "sites": [["Cs", "4d", 0, 0.5, 0.25], ["Cu", "2a", 0, 0, 0], ["F", "4e", 0, 0, 0.2038], ["F", "8h", 0.2047, 0.2047, 0]], "relaxed_in": "r²SCAN", "starting_structure": "a measured one from the Crystallography Open Database"}, "values": {"conductivity_W_per_m_K": null}, "ground_state": {"method": "r²SCAN", "program": "our DFT code", "energy_above_hull_meV_per_atom": 0, "magnetic_order": "ferromagnetic", "kind_of_order_is_decided_in_this_method": false}, "notes_on_the_results": {"notes": ["No conductivity was calculated, since the Boltzmann equation needs every phonon to be real.", "There are imaginary modes at 1 of the 5 wavevectors that were calculated. The lowest calculated mode is 16i cm⁻¹ at q = (2/5, 0, 0). It has 63% of its kinetic energy on Cs, 26% on F and 11% on Cu, and moves the atoms mostly perpendicular to c. So the crystal would probably distort at 0 K, unless zero-point motion prevents it. Heat can make such a structure stable, which harmonic phonons can't show.", "The remaining notes are on the crystal's structure and ground state.", "The crystal's relaxation began in space group Fm-3m with 9 atoms in the primitive cell, and didn't keep that symmetry.", "Learned potentials relaxed some other structures of this formula and put them higher, and DFT didn't calculate them, so one may still be lower.", "The magnetic order is undecided, since the lowest states are too close to rank with confidence.", "Without a U, the gap in r²SCAN of a compound with moments on an open d shell can be several times too narrow."]}, "run_times": {"this_property": ["Our DFT code, r²SCAN single point (9 atoms, 8×8×8 k-mesh, spin-polarised): 32 s on 4 vCPUs (AMD EPYC).", "Our DFT code, r²SCAN single point, 31 runs (spin-polarised): from 35 s (9 atoms, 8×8×8 k-mesh) to 3.0 min (45 atoms, 64 k-points) on 16 vCPUs (AMD EPYC), summing to 39 min.", "Our DFT code, PBEsol+U single point, 14 runs (9 atoms, spin-polarised): from 5 s (3×3×3 k-mesh, light settings) to 14 s (192 k-points) on 4 vCPUs (AMD EPYC), summing to 2.1 min.", "Our DFT code, PBEsol+U search for the lowest filling of the orbitals, 2 runs (9 atoms, 16 k-points, spin-polarised, light settings): 5 to 11 s each on 4 vCPUs (AMD EPYC).", "Our DFT code, PBEsol+U relaxation (9 atoms, 5×5×5 k-mesh, spin-polarised, 6 steps): 16 s on 4 vCPUs (AMD EPYC).", "Our DFT code, PBEsol+U single point with band energies, 3 runs (9 atoms, 192 k-points, spin-polarised): from 10 s (bands at 19 k-points) to 26 s (bands at 94 k-points) on 4 vCPUs (AMD EPYC), summing to 47 s.", "Our DFT code, PBEsol+U DFPT permittivity and Born charges with their ground state (9 atoms, 192 k-points, further k-points of its own for the field's response, spin-polarised): 20 s on 16 vCPUs (AMD EPYC).", "phonopy, phonon spectrum and thermal properties from given force constants (9 atoms): 3 s on 4 vCPUs (AMD EPYC).", "phonopy, phonon density of states from given force constants (9 atoms): 3 s on 4 vCPUs (AMD EPYC).", "Together these used 11 vCPU-hours."]}}